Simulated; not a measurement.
{"formula": "YP5", "space_group": "P2_1/m", "property": "point defect", "of": {"defect": "Ge on P's site", "site": ["P", "4f", 0.3847, 0.5919, 0.0456]}, "method": {"name": "DD-RSH-CAM supercell at one k-point, with the atoms held where r²SCAN left them after a search in PBEsol, and corrected for its size", "program": "VASP 6.6.1, with our DFT code for the band gap and the permittivities, and pydefect 0.10.1 for the correction", "known_error": "Four deep acceptors' levels were 0.4 to 1.2 eV deeper than measured."}, "notes": ["Charges from +1 to −1 were calculated, in a supercell of 48 atoms whose images lie 10.2 Å apart. There, at one mean-value k-point, away from Γ, VASP relaxed nine defect structures with PBEsol, and then, with r²SCAN, the best at each charge that the defect held. A relaxation stops, often at its first step in the second functional, once it is predicted to gain under 4 meV more in the first or 8 meV in the second, and that gain is counted. One that runs out of steps may have up to 50 meV left. The size correction (after Kumagai and Oba) uses a static permittivity of 12.4 to 14.7 by axis. Of three sites it is on the one that is lowest at a charge of −1, by 0.17 and 0.34 eV in PBEsol. Its other charges were started only there, and on another site its levels may differ.", "Only the nearest neighbours are listed, so longer bonds may be left out."], "caution": "Some of these results are doubtful; see the notes after them.", "values": {"host_band_gap_eV": 0.64, "stable_charges": [0, -1], "transition_levels": [{"charges": "0/-1", "above_valence_band_eV": null, "below_conduction_band_eV": null}]}, "structure": {"cell": {"a": 4.97, "b": 9.419, "c": 5.367, "beta": 102.24}, "sites": [["Y", "2e", 0.003, 0.25, 0.3475], ["P", "2e", 0.2809, 0.25, 0.8936], ["P", "4f", 0.2881, 0.5287, 0.4035], ["P", "4f", 0.3847, 0.5919, 0.0456]], "relaxed_in": "r²SCAN", "starting_structure": "a calculated one from the Materials Project"}, "ground_state": {"method": "r²SCAN", "program": "our DFT code", "energy_above_hull_meV_per_atom": 0, "magnetic_order": "none"}, "notes_on_the_results": {"notes": ["VASP then ran DD-RSH-CAM on two of the defect's structures and on the perfect cell, with the atoms held. Those are the states that were stable in r²SCAN or might become so, and the hybrid hasn't tested any other charge. The valence-band top is the perfect cell's highest level, moved by r²SCAN's step from its k-point to the true top, and the gap of 0.6 eV is DD-RSH-CAM's by our DFT code. DD-RSH-CAM's share of exact exchange falls from 100% at short range to 9% at long range, which is the inverse of the crystal's electronic permittivity, and is half way between at 0.4 Å.", "A carrier is widely spread in the hybrid. In so small a cell its exchange with itself and the size correction then make its level too deep, so that isn't settled. In our tests such acceptors came out 0.15 to 0.35 eV deeper than measured.", "As the Fermi level rises through the gap, the defect's charge goes from 0 to −1. (0/−1) isn't settled, and came out 0.10 eV above the valence-band top and 0.54 eV below the conduction-band bottom. No positive state was found to be stable in the gap.", "Counting from the valence-band top, the study from r²SCAN's energies, in HSE06's gap of 0.7 eV, has (0/−1) shallow, about 0.053 eV from the valence-band top by a hydrogen-like model.", "At a charge of −1, it has 3 P at 2.30 to 2.38 Å, where P had 3 P at 2.16 to 2.20 Å. At a charge of 0, with one unpaired electron and 46% of the atoms' spin on one Ge, one Y and one P, it has 3 P at 2.30 to 2.35 Å, where P had 3 P at 2.16 to 2.20 Å.", "At a charge of 0 a carrier has a wide orbital, which in so small a cell gains up to 0.17 eV too much by exchange with itself, so it may be bound that much less.", "The remaining notes are on the crystal's structure and ground state.", "In r²SCAN, a gap as narrow as this crystal's is often half the real one, or less."]}, "run_times": {"this_property": ["Our DFT code, r²SCAN DFPT permittivity and Born charges with their ground state (12 atoms, 108 k-points, further k-points of its own for the field's response): 63 s on 16 vCPUs (AMD EPYC).", "Our DFT code, RPA@r²SCAN dielectric matrix at one q-point with its ground state (12 atoms, 3 k-points, 1,024 empty bands, 150 eV screening cutoff): 19 s on 16 vCPUs (AMD EPYC).", "Our DFT code, DD-RSH-CAM single point (12 atoms, 72 k-points): 1.9 min on 16 vCPUs (AMD EPYC).", "Our DFT code, DD-RSH-CAM's screened stand-in single point with band energies (12 atoms, 72 k-points, bands at 2 k-points): 2.0 min on 16 vCPUs (AMD EPYC).", "Our DFT code, r²SCAN single point (12 atoms, 40 k-points): 6 s on 4 vCPUs (AMD EPYC).", "Our DFT code, HSE06 single point with band energies (12 atoms, 72 k-points, bands at 2 k-points): 1.7 min on 16 vCPUs (AMD EPYC).", "Our DFT code, r²SCAN single point with band energies (12 atoms, 90 k-points, bands at 4 k-points): 12 s on 4 vCPUs (AMD EPYC).", "Our DFT code, r²SCAN DFPT Γ-point phonons, permittivity and Born charges with their ground state (12 atoms, 108 k-points, further k-points of its own for the field's response): 1.8 min on 16 vCPUs (AMD EPYC).", "pydefect, finite-size charge corrections, 9 runs: 2 to 3 s each on 4 vCPUs, summing to 19 s.", "Its runs, timed or not, include those on the perfect crystal, and the semilocal search for the defect's structures."]}}